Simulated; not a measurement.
{"property": "core-level binding energies and their shifts (XPS)", "surface": "bare anatase TiO₂(101)", "species": "XeF2 (xenon difluoride), after a reaction on the surface. It is split into Xe (with no bond to the surface) and 2 × F (bonded to the surface's Ti). Within the adsorbate 2 Xe–F bonds opened. Within the slab 1 Ti–O bond opened and 1 O–O bond formed.", "structure_from": "r²SCAN+rVV10 in our DFT code relaxed it, after a search with a learned potential. That search was for the whole adsorbate and met this product on the way, so other products may lie lower, and the barrier to it wasn't calculated. In that functional it lies at -1.88 eV from the clean slab and the free adsorbate.", "series": ["Core levels of the products of the adsorption of fluorinating gases on bare anatase TiO₂(101), changing the gas", "Core levels of the products of the adsorption of XeF2 on bare oxides, changing the oxide"], "slab": "The slab was cut from the bulk crystal, with 4 corrugated layers, of which the lowest is held. Its back is bare and relaxed. Here its cell has 96 O, 48 Ti, Xe and 2 F in all, on 1.16 nm², which makes 0.86 of the added species per nm².", "definition": "A binding energy is the energy that takes one electron out of that atom's core shell, with the other electrons relaxed and the nuclei held, as in the main line of an X-ray photoelectron spectrum (XPS). It counts from the clean face's vacuum level, with the substrate's own lines held where they are on the clean face, as spectra are aligned in practice. A measured spectrum counts from the sample's Fermi level, and so lies several eV lower, so it's the distances between the lines here, the substrate's included, that compare with one. A shift is this line less the other, so that a positive one is a higher binding energy. Its initial-state part is the change in the depth of the shell's Kohn–Sham level without a hole, and its final-state part is the rest, which is negative where the hole is better screened. Satellites, multiplets and vibrations are left out.", "method": "Plane-wave PAW DFT in VASP 6.6.1, in r²SCAN, HSE06 and PBEsol, all on that one structure, with a cutoff of 450 eV, real-space projectors, Gaussian smearing of 0.05 eV, the Γ point, and the Coulomb kernel cut off across the vacuum. The PAW files are O, Ti_sv, Xe_GW and F. Each energy is the difference of two self-consistent total energies, with and without the hole (ΔSCF). The hole is spherical and has no spin, and the rest of the core is frozen. The runs have no spin. The electron leaves the slab. Our own classical correction turns the thin slab, with a hole in every cell, into a thick solid with one hole. It treats the hole as a charge in a layered dielectric (after Komsa and Pasquarello, Phys. Rev. Lett. 110, 095505, 2013), whose permittivity is the slab's own answer to a field in r²SCAN. With a hole the bands' fillings are held, with few or no empty bands, so VASP's warnings of too few bands and of their order are expected. The energy is minimised until a step gains under 3 meV, or for at most 16 steps (twice, if those still gain over 30), in PBEsol from the ground state's orbitals, and then in each other functional from the last one's. That aims at the state which grows out of the ground state, though where the hole pulls an empty level down, electrons can drift into it. Charges are Bader's, from critic2, and count the hole's own. They're only a rough guide to a shift, since a hole makes its atom's basin swell, and the border between two atoms of one element moves easily. So a species' gain of Bader electrons overstates what the hole draws from the slab, most of all where its atom is bonded to the surface. A bond here is a distance within about 0.4 Å of the sum of two covalent radii.", "scale": "The calculation gives only differences, so each functional is made to match one measured line of each element, which no shift depends on: F 1s at 694.31 eV in HF gas (as given by Beach, 1985); Xe 3d5/2 at 676.7 eV in Xe gas (as given by Schippers et al., 2014); Ti 2p3/2 at 453.8 eV from the Fermi level in titanium (as given by the X-Ray Data Booklet), with HSE06 made to match r²SCAN on TiCl4 gas instead; O 1s at 539.9 eV in H2O gas (as given by Ozaki et al., 2016). ", "known_errors": "Our lab check was on OH, water and small molecules on oxides, half of them on TiO₂. r²SCAN missed 14 measured shifts between two lines of one element in one sample by 0.30 eV on average, or 11% of their mean size (HSE06 by 0.31 eV and PBEsol by 0.29 eV), and by 1.1 at most, and had the right sign in 14 of the 14 of 0.2 eV or more. It missed 4 distances between lines of unlike elements by 0.34 eV on average, or 0.16% (HSE06 by 0.26 eV and PBEsol by 0.53 eV), and by 0.5 at most. That met our own marks. It had no case like this one, with such a species on this sort of substrate, so these values' errors may be larger. A transition metal's own line in a compound is less sure: r²SCAN missed 6 measured shifts of Ti, Cr, Fe and Co between gases by 0.45 eV on average, or 18% (HSE06 by 0.30 eV). The scale of Ti is set in a metallic crystal, and carries over to other materials less well. On such scales r²SCAN's binding energies of gases were off from measurements by -0.1 to +0.1 eV for Sn, -1.2 to -0.3 eV for Ti, -1.1 to -0.3 eV for Cr, +0.3 to +0.4 eV for Fe and +0.2 to +0.9 eV for Co (at most 0.3%), and no other element was tested. A distance between such a line and another element's has that error too, and shifts between like compounds should be surer. On the molecules by which we chose the PAW files, r²SCAN's shifts differed on average from those of all-electron PySCF, whose whole core relaxes, by 0.03 eV for F (3%; 8 molecules; 0.01 eV in the final-state part alone), 0.04 eV for Xe (1%; 2 molecules; 0.05 eV in the final-state part alone), 0.09 eV for Ti (3%; 3 molecules; 0.10 eV in the final-state part alone) and 0.03 eV for O (2%; 8 molecules; 0.05 eV in the final-state part alone). In tests on a few insulators and semiconductors, a line moved by 0.03 eV on average and 0.16 at most with the holes twice as far apart, at the same coverage (21 holes, in PBEsol); by 0.03 eV on average and 0.10 at most with a thicker slab (9 holes, in PBEsol); by 0.01 eV on average and 0.08 at most with a finer k-mesh (15 holes, in PBEsol); by 0.03 eV on average and 0.13 at most with a cutoff of 600 eV and exact projectors (9 holes, in r²SCAN). Between our thin slabs of one compound, the distance of the substrate's own lines from each other varies by up to about 0.4 eV (0.7 in SrTiO₃). No shift of a surface species from a free molecule was checked against measurements, and such a one also has the error of the face's vacuum level. The lines are for this coverage, and include the field of the species in the other cells. In three PBEsol tests outside metals, a quarter of the coverage moved a line by 0.14 to 0.37 eV, or 14 to 27% of the species' change to the vacuum level. A line also depends on its structure: bonds 0.02 Å shorter moved one molecule's Hf 4f by 0.22 eV.", "substrate": {"about": "Its own lines are of a hole on one atom near the clean slab's middle, which is only 6 Å under its outermost atoms, moved by their initial-state shifts to the mean of that element's atoms there.", "binding_energy_eV": {"Ti 2p3/2": {"r²SCAN": 463.4, "HSE06": 463.7, "PBEsol": 462.98}, "O 1s": {"r²SCAN": 535.58, "HSE06": 535.64, "PBEsol": 535.67}}, "electronic_permittivity_in_the_slab's_middle_in_r²SCAN": 5.4, "change_of_the_vacuum_level_from_the_clean_face's_in_r²SCAN_eV": 0.73}, "lines": [{"line": "F 1s", "atom": "F1", "which_is": "F, bonded to Ti of the surface", "atoms_like_it_with_itself": 1, "bond_lengths_ang": {"surface Ti": [1.77]}, "height_over_the_clean_face's_outermost_heavy_atom_ang": 1.2, "binding_energy_eV": {"r²SCAN": 689.29, "HSE06": 689.25, "PBEsol": 689.31}, "shifts": [{"from": "free XeF2's F bonded to Xe", "eV": {"r²SCAN": -2.06, "HSE06": -1.97, "PBEsol": -2.15}, "initial-state_part_in_r²SCAN_eV": -0.45, "final-state_part_in_r²SCAN_eV": -1.61}], "in_r²SCAN": {"bader_charge_without_and_with_the_hole_e": [-0.61, 0.04], "species'_gain_of_bader_electrons_with_the_hole": 0.32, "correction_for_the_hole's_images_already_included_eV": 3.33}}, {"line": "F 1s", "atom": "F2", "which_is": "F, bonded to Ti of the surface", "atoms_like_it_with_itself": 1, "bond_lengths_ang": {"surface Ti": [1.75]}, "height_over_the_clean_face's_outermost_heavy_atom_ang": 1.4, "binding_energy_eV": {"r²SCAN": 689.72, "HSE06": 689.72, "PBEsol": 689.71}, "shifts": [{"from": "free XeF2's F bonded to Xe", "eV": {"r²SCAN": -1.63, "HSE06": -1.5, "PBEsol": -1.75}, "initial-state_part_in_r²SCAN_eV": -0.04, "final-state_part_in_r²SCAN_eV": -1.59}], "in_r²SCAN": {"bader_charge_without_and_with_the_hole_e": [-0.6, 0.05], "species'_gain_of_bader_electrons_with_the_hole": 0.32, "correction_for_the_hole's_images_already_included_eV": 3.37}}, {"line": "Xe 3d5/2", "atom": "Xe3", "which_is": "Xe (which has no bond to the surface)", "atoms_like_it_with_itself": 1, "height_over_the_clean_face's_outermost_heavy_atom_ang": 3.2, "binding_energy_eV": {"r²SCAN": 674.81, "HSE06": 674.77, "PBEsol": 674.81}, "shifts": [{"from": "free XeF2's Xe bonded to 2 F", "eV": {"r²SCAN": -4.81, "HSE06": -5.06, "PBEsol": -4.66}, "initial-state_part_in_r²SCAN_eV": -3.93, "final-state_part_in_r²SCAN_eV": -0.88}], "in_r²SCAN": {"bader_charge_without_and_with_the_hole_e": [0.02, 0.98], "species'_gain_of_bader_electrons_with_the_hole": 0.11, "correction_for_the_hole's_images_already_included_eV": 3.9}}, {"line": "Ti 2p3/2", "atom": "Ti4", "which_is": "surface Ti bonded to 5 O, and to F of the species", "atoms_like_it_with_itself": 2, "bond_lengths_ang": {"O": [1.81, 1.96, 2.04, 2.08, 2.15], "species F": [1.77]}, "height_over_the_clean_face's_outermost_heavy_atom_ang": -0.4, "doubt": "Its energy was slow to settle, probably as electrons drifted into a level that the hole pulls down. So every functional's value may include some or all of that transfer, and a measured line may be split, or lie higher. ", "binding_energy_eV": {"r²SCAN": 463.51, "HSE06": 463.76, "PBEsol": 463.12}, "shifts": [{"from": "the substrate's own line", "eV": {"r²SCAN": 0.11, "HSE06": 0.06, "PBEsol": 0.14}, "initial-state_part_in_r²SCAN_eV": -0.3, "final-state_part_in_r²SCAN_eV": 0.41}], "in_r²SCAN": {"bader_charge_without_and_with_the_hole_e": [2.35, 2.16], "range_of_the_like_atoms'_initial-state_shifts_from_this_one_eV": [0.0, 0.22], "correction_for_the_hole's_images_already_included_eV": 3.14}}, {"line": "O 1s", "atom": "O5", "which_is": "surface O bonded to O and 2 Ti", "atoms_like_it_with_itself": 2, "bond_lengths_ang": {"O": [1.5], "Ti": [2.02, 2.05]}, "height_over_the_clean_face's_outermost_heavy_atom_ang": -1.8, "doubt": "Its energy was slow to settle, probably as electrons drifted into a level that the hole pulls down. So every functional's value may include some or all of that transfer, and a measured line may be split, or lie higher. ", "binding_energy_eV": {"r²SCAN": 537.92, "HSE06": 538.12, "PBEsol": 538.01}, "shifts": [{"from": "the substrate's own line", "eV": {"r²SCAN": 2.34, "HSE06": 2.48, "PBEsol": 2.34}, "initial-state_part_in_r²SCAN_eV": 1.68, "final-state_part_in_r²SCAN_eV": 0.66}], "in_r²SCAN": {"bader_charge_without_and_with_the_hole_e": [-0.67, -0.41], "range_of_the_like_atoms'_initial-state_shifts_from_this_one_eV": [0.0, 0.27], "correction_for_the_hole's_images_already_included_eV": 3.21}}, {"line": "Ti 2p3/2", "atom": "Ti6", "which_is": "surface Ti bonded to 5 O", "atoms_like_it_with_itself": 1, "bond_lengths_ang": {"O": [1.77, 1.9, 1.93, 1.93, 1.97]}, "height_over_the_clean_face's_outermost_heavy_atom_ang": -4.5, "binding_energy_eV": {"r²SCAN": 463.23, "HSE06": 463.51, "PBEsol": 462.8}, "shifts": [{"from": "the substrate's own line", "eV": {"r²SCAN": -0.17, "HSE06": -0.18, "PBEsol": -0.18}, "initial-state_part_in_r²SCAN_eV": -0.22, "final-state_part_in_r²SCAN_eV": 0.05}], "in_r²SCAN": {"bader_charge_without_and_with_the_hole_e": [2.28, 2.07], "correction_for_the_hole's_images_already_included_eV": 2.92}}], "agreement_of_the_functionals": {"shifts_whose_sign_they_agree_on": 5, "shifts_whose_sign_they_disagree_on": 0, "other_shifts_within_0.1_eV_of_zero_in_one_or_more": 1, "their_mean_span": "0.18 eV, or 10% of the shifts' mean size"}, "clean_face's_top_atoms'_binding_energies_in_r²SCAN_eV": ["O bonded to 2 Ti, 0.0 Å deep: 535.58", "Ti bonded to 5 O, 0.9 Å deep: 463.26", "O bonded to 3 Ti, 0.6 Å deep: 535.92", "Ti bonded to 6 O, 1.4 Å deep: 463.46", "O bonded to 3 Ti, 1.4 Å deep: 535.66", "O bonded to 3 Ti, 2.4 Å deep: 536.18"], "structure": {"about": "In Å, with z along the outward normal. The atoms with lines are numbered, and the rest of the species and the slab's nearest atoms follow.", "cell_ang": [[11.325, 0.0, 0.0], [0.0, 10.247, 0.0], [0.0, 0.0, 26.0]], "atoms": ["F1 0.00 0.00 0.00", "F2 1.87 -4.97 0.24", "Xe3 -0.51 -3.06 1.97", "Ti4 -0.11 0.77 -1.59", "O5 1.84 -3.25 -2.96", "Ti6 1.82 -2.85 -5.66", "O 1.84 -2.72 -1.55", "Ti 1.78 -4.68 -1.49", "O 1.83 -1.84 -7.11", "O -0.16 2.51 -1.10", "O -0.02 -3.27 -5.47", "O 3.69 -3.28 -5.47", "O 1.83 -1.16 -4.71", "O -2.01 0.33 -1.82", "O 1.83 -4.76 -6.14", "Ti 1.79 -1.24 -2.82", "O 1.87 0.42 -1.89", "O -0.07 -1.01 -2.66", "O -0.08 1.79 -3.47", "O 3.77 -4.86 -1.76", "O -0.12 -4.84 -1.74", "O 3.73 -1.05 -2.68", "Ti -0.13 3.55 -2.59", "Ti 1.82 0.06 -6.28", "Ti 3.71 -5.15 -6.16", "O 1.82 -6.28 -2.49", "Ti -0.06 -5.20 -6.16", "Ti -1.96 -1.48 -2.62", "O -1.95 -2.64 -1.21"]}, "run_times": ["the ground state of a slab in VASP, in PBEsol and then r²SCAN and then HSE06, with its answer to a field (147 atoms): 4,315 s on 16 vCPUs (AMD EPYC).", "a core hole of a slab in VASP, in PBEsol and then r²SCAN and then HSE06, 6 runs (147 atoms): 2,886 to 3,979 s each on 16 vCPUs (AMD EPYC)."]}